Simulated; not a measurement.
{"formula": "K3TlS3", "space_group": "C2/m", "property": "effective masses", "method": {"name": "r²SCAN+rVV10 without spin–orbit coupling or phonons, as the bare bands' conductivity masses, averaged over each edge's carriers at 300 K", "program": "The DFT code and BoltzTraP2 26.3.1", "known_error": "We have no test on bands as narrow as its holes', whose masses depend strongly on the functional, and whose real carriers often hop as small polarons, while in our tests the electrons' masses of 12 semiconductors were 8% off HSE06's."}, "notes": ["A carrier's mass is the harmonic mean over directions.", "The distance to the next band is the least at one k-point, among the states within 0.1 eV of the edge.", "The remaining notes are on the crystal's structure and ground state.", "The gap in r²SCAN+rVV10 is typically 20 to 30% too narrow, by our tests."], "structure": {"cell": {"a": 8.708, "b": 13.233, "c": 7.57, "beta": 99.08}, "sites": [["K", "4g", 0, 0.1751, 0], ["K", "4h", 0, 0.2347, 0.5], ["K", "4i", 0.3916, 0, 0.1422], ["Tl", "4i", 0.1923, 0, 0.6425], ["S", "4i", 0.0997, 0, 0.3013], ["S", "8j", 0.1883, 0.3438, 0.2207]], "relaxed_in": "r²SCAN+rVV10", "starting_structure": "a calculated one from the Open Quantum Materials Database"}, "values": {"electron_mass_mₑ": 0.42, "electron_masses_by_direction_mₑ": {"at 20° from the normal to the ab plane": 0.32, "along b": 0.41, "at 17° from [10−1]": 0.64}, "electron_density_of_states_mass_mₑ": 0.42, "effective_density_of_conduction_states_at_300_K_per_cm3": 6.8e+18, "conduction_bottom_at": "Γ", "distance_to_the_next_conduction_band_eV": 0.68, "hole_mass_mₑ": 4.4, "hole_masses_by_direction_mₑ": {"along [101]": 1.9, "along b": 9.3, "at 7° from [10−1]": 15}, "hole_density_of_states_mass_mₑ": 5.7, "effective_density_of_valence_states_at_300_K_per_cm3": 3.4e+20, "valence_top_at": "Γ", "distance_to_the_next_valence_band_eV": 0.0}, "ground_state": {"method": "r²SCAN+rVV10", "program": "dft", "energy_above_hull_meV_per_atom": 0, "magnetic_order": "none"}, "run_times": {"this_property": ["r²SCAN+rVV10 single point with band energies, 6 runs (14 atoms, 3×3×3 k-mesh): from 6 s (bands at 44 k-points) to 18 s (bands at 269 k-points) on 16 vCPUs, summing to 82 s.", "BoltzTraP2, band interpolation and Boltzmann transport (14 atoms, 8 bands, 534 irreducible k-points): 21 s on 4 vCPUs (AMD EPYC).", "Together these used 23 vCPU-minutes."]}}